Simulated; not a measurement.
{"formula": "LaSbAs2", "space_group": "Cm", "property": "Mössbauer parameters", "of": {"nucleus": "121Sb"}, "method": {"name": "r²SCAN+rVV10", "program": "dft", "known_error": "These runs use's own PAW data, which differ from the ground state's."}, "notes": ["The parameters are for atoms at rest. Velocities are for the γ ray of 37.13 keV. The coupling is eQVzz, for the ground level's tabulated quadrupole moment Q of −543 mb (Stone, IAEA, INDC(NDS)-0833, 2021).", "Spin–orbit coupling is left out, which can move the gradients at and beside Sb. In our tests it moved some heavy elements' by next to nothing, and Bi's in Bi₂Se₃ by over half."], "caution": "The crystal's structure or ground state is in some doubt; see the notes after the results.", "values": {"sites": {"Sb": {"isomer_shift_mm_per_s": -1.85, "quadrupole_coupling_mm_per_s": 9.23, "Vzz_1e21_V_per_m2": -21.0, "asymmetry": 0.51, "Vzz_axis": "at 23° to its shortest bond (to As)"}}}, "structure": {"cell": {"a": 11.55, "b": 4.105, "c": 4.436, "beta": 92.08}, "sites": [["La", "2a", 0, 0, 0], ["Sb", "2a", 0.2308, 0, 0.546], ["As", "2a", 0.452, 0, 0.4962], ["As", "2a", 0.7192, 0, 0.9602]], "relaxed_in": "r²SCAN+rVV10", "starting_structure": "a calculated one from the Alexandria database"}, "ground_state": {"method": "r²SCAN+rVV10", "program": "dft", "energy_above_hull_meV_per_atom": 21, "magnetic_order": "none"}, "notes_on_the_results": {"notes": ["By Löwdin's projections in the DFT code, Sb's valence shell holds 1.66 s and 2.93 p electrons, of which the p orbital along the axis of Vzz holds 1.07 electrons, and the two across it 0.93 each on average. These counts move charge from anions to cations, so they compare only between sites with like neighbours, and to about 0.03 electron. In our tests an imbalance of under 0.2 electron followed the gradient poorly. In a few test crystals an s electron was worth about −19 mm/s of shift, and a p electron +1.", "The isomer shift is against InSb, from the density at the nucleus by a straight line that is fitted to the measured shifts of 16 sites. How well it ranks similar crystals hasn't been tested.", "The remaining notes are on the crystal's structure and ground state.", "The ground state's bands, in r²SCAN+rVV10, touch or overlap only slightly, and that functional can close a real gap."]}, "run_times": {"this_property": ["r²SCAN+rVV10 single point with electric field gradients (4 atoms, 10,164 k-points): 55 s on 16 vCPUs (Intel Xeon).", "r²SCAN+rVV10 single point with electric field gradients on a coarser k-mesh as a check (4 atoms, 3,822 k-points): 3.8 min on 4 vCPUs (Intel Xeon).", "r²SCAN+rVV10 single point (4 atoms, 405 k-points): 28 s on 4 vCPUs (AMD EPYC).", "Together these used 32 vCPU-minutes."]}}